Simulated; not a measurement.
{"formula": "Cs3SnPS7", "space_group": "P-1", "property": "electric field gradients and quadrupole couplings", "method": {"name": "r²SCAN+rVV10", "program": "dft", "known_error": "In our tests on 74 crystals, 83 quadrupole couplings of various elements lay typically 10% from the measured ones, and within 25% four times in five, though small ones can be far off."}, "notes": ["The gradients are for atoms at rest. Vzz is the tensor's principal value of largest size. A coupling is the size of eQVzz/h, for the isotope's tabulated quadrupole moment Q (Stone, IAEA, INDC(NDS)-0833, 2021). A site's number counts its element's sites in the structure's order.", "Spin–orbit coupling is left out, which can move the gradients at and beside Sn. In our tests it moved some heavy elements' by next to nothing, and Bi's in Bi₂Se₃ by over half.", "The remaining notes are on the crystal's structure and ground state.", "The gap in r²SCAN+rVV10 is typically 20 to 30% too narrow, by our tests."], "caution": "Some of these results are doubtful; see the notes after them.", "values": {"sites": {"Cs1": {"Vzz_1e21_V_per_m2": 4.06, "asymmetry": 0.47, "isotope": "133Cs", "quadrupole_coupling_size_MHz": 0.337, "highest_NQR_line_MHz": 0.071}, "Cs2": {"Vzz_1e21_V_per_m2": -5.25, "asymmetry": 0.26, "isotope": "133Cs", "quadrupole_coupling_size_MHz": 0.436, "highest_NQR_line_MHz": 0.093}, "Cs3": {"Vzz_1e21_V_per_m2": 1.57, "asymmetry": 0.2, "isotope": "133Cs", "quadrupole_coupling_size_MHz": 0.131, "highest_NQR_line_MHz": 0.028}, "Sn": {"Vzz_1e21_V_per_m2": 14.9, "asymmetry": 0.88}, "P": {"Vzz_1e21_V_per_m2": 3.84, "asymmetry": 0.42}, "S1": {"Vzz_1e21_V_per_m2": -23.1, "asymmetry": 0.86, "Vzz_axis": "at 88° to its shortest bond (to S)", "isotope": "33S", "quadrupole_coupling_size_MHz": 38.8, "highest_NQR_line_MHz": 21.6}, "S2": {"Vzz_1e21_V_per_m2": 21.8, "asymmetry": 0.91, "Vzz_axis": "towards a neighbouring S", "isotope": "33S", "quadrupole_coupling_size_MHz": 36.6, "highest_NQR_line_MHz": 20.7}, "S3": {"Vzz_1e21_V_per_m2": 18.5, "asymmetry": 0.14, "Vzz_axis": "towards a neighbouring P", "isotope": "33S", "quadrupole_coupling_size_MHz": 31.0, "highest_NQR_line_MHz": 15.6}, "S4": {"Vzz_1e21_V_per_m2": 18.8, "asymmetry": 0.22, "Vzz_axis": "towards a neighbouring P", "isotope": "33S", "quadrupole_coupling_size_MHz": 31.5, "highest_NQR_line_MHz": 15.9}, "S5": {"Vzz_1e21_V_per_m2": -12.5, "asymmetry": 0.92, "Vzz_axis": "at 87° to its shortest bond (to Sn)", "isotope": "33S", "quadrupole_coupling_size_MHz": 21.0, "highest_NQR_line_MHz": 11.9}, "S6": {"Vzz_1e21_V_per_m2": 17.8, "asymmetry": 0.05, "Vzz_axis": "towards a neighbouring Sn", "isotope": "33S", "quadrupole_coupling_size_MHz": 29.9, "highest_NQR_line_MHz": 15.0}, "S7": {"Vzz_1e21_V_per_m2": 17.5, "asymmetry": 0.5, "Vzz_axis": "towards a neighbouring P", "isotope": "33S", "quadrupole_coupling_size_MHz": 29.4, "highest_NQR_line_MHz": 15.3}}}, "structure": {"cell": {"a": 7.223, "b": 9.333, "c": 11.959, "alpha": 79.04, "beta": 87.58, "gamma": 69.88}, "sites": [["Cs", "2i", 0.0527, 0.462, 0.3012], ["Cs", "2i", 0.3341, 0.8841, 0.0983], ["Cs", "2i", 0.3647, 0.8106, 0.4739], ["Sn", "2i", 0.4136, 0.5911, 0.8622], ["P", "2i", 0.2149, 0.0563, 0.7216], ["S", "2i", 0.0279, 0.9207, 0.7128], ["S", "2i", 0.072, 0.776, 0.8689], ["S", "2i", 0.1453, 0.1897, 0.565], ["S", "2i", 0.1422, 0.1664, 0.8526], ["S", "2i", 0.3146, 0.4149, 0.0229], ["S", "2i", 0.4763, 0.4825, 0.6987], ["S", "2i", 0.49, 0.8941, 0.7403]], "relaxed_in": "r²SCAN+rVV10", "starting_structure": "a guess, made by putting other elements into another crystal's structure, and relaxing or resizing it with learned potentials"}, "ground_state": {"method": "r²SCAN+rVV10", "program": "dft", "energy_above_hull_meV_per_atom": 0, "magnetic_order": "none"}, "notes_on_the_results": {"notes": ["By Löwdin's projections, S1's p orbital along the axis of Vzz holds 1.80 electrons, and the two across it 1.22 each on average; S2's p orbital along the axis of Vzz holds 1.05 electrons, and the two across it 1.64 each on average; S4's p orbital along the axis of Vzz holds 1.17 electrons, and the two across it 1.70 each on average. These counts move charge from anions to cations, so they compare only between sites with like neighbours, and to about 0.03 electron. In our tests such counts followed large changes of a gradient, but not always those of about 10%.", "Where the asymmetry is near 1, Vzz's sign and axis say little."]}, "run_times": {"this_property": ["r²SCAN+rVV10 single point with electric field gradients (24 atoms, 60 k-points): 21 s on 16 vCPUs (Intel Xeon).", "r²SCAN+rVV10 single point (24 atoms, 60 k-points): 45 s on 16 vCPUs (Intel Xeon).", "Together these used 18 vCPU-minutes."]}}